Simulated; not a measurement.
{"formula": "Sr2Cu4SnGe3", "space_group": "P-4m2", "property": "optical response and colour of a metal", "method": {"name": "r²SCAN", "program": "dft", "known_error": "In our tests on 21 metals, its reflectance near 633 nm missed the measured one by 4 percentage points in the median, but by 19 to 28 in copper, TiN and AuAl₂, and in an earlier test by 38 in VN."}, "notes": ["The spectrum is that of independent particles, without local fields or spin–orbit coupling. The free electrons' damping isn't calculated, but taken as 0.1 eV. The transitions between bands are smeared by 0.1 eV, and their lifetimes, which would smooth peaks and dips, are left out.", "A reflectance is a flat surface's at normal incidence, and the colour is that of its mirror reflection in daylight. They and ε are means over polarisations. The film is free-standing and has that mean ε, and the sunlight is AM1.5G. The sphere is far smaller than the wavelength, and a value for a range is a mean over photon energy. The dip is the lowest clear local minimum from 390 to 750 nm, and its place is only rough.", "r²SCAN puts the filled d bands of Cu too high, so any transitions from them begin too low, in a true metal by some tenths of an eV.", "The lowest plasmon is taken as the first energy at which ε₁ rises through zero with an ε₂ under 2, or under 5 if that zero is sharp. The strongest peak of energy loss can lie far higher. Over 8 eV ε₁ often grazes zero, so the plasmon can be many eV wide, and another zero could have counted. Its energy hasn't been tested against measurement."], "structure": {"cell": {"a": 4.3, "c": 10.42}, "sites": [["Sr", "2g", 0, 0.5, 0.2366], ["Cu", "1a", 0, 0, 0], ["Cu", "1b", 0.5, 0.5, 0], ["Cu", "2g", 0, 0.5, 0.643], ["Sn", "1c", 0.5, 0.5, 0.5], ["Ge", "1d", 0, 0, 0.5], ["Ge", "2g", 0, 0.5, 0.8794]], "relaxed_in": "r²SCAN", "starting_structure": "a calculated one from the Alexandria database"}, "values": {"unscreened_plasma_energy_of_free_electrons_eV": 5.45, "least_unscreened_plasma_energy_over_polarisations_eV": 4.6, "polarisation_of_plasmon_and_onset": "across c", "lowest_plasmon_eV": 13.34, "interband_onset_eV": null, "reflectance_percent": {"450 nm": 29, "550 nm": 47, "633 nm": 63, "650 nm": 65}, "permittivity_at_633_nm": {"ε1": -7.8, "ε2": 8.1}, "dip_in_reflectance": {"wavelength_nm": 460, "reflectance_percent": 28}, "interband_ε2": {"0.5 eV": 51, "0.75 eV": 28, "1 eV": 19, "1.25 eV": 21, "1.5 eV": 14, "2 eV": 7.2, "3 eV": 11, "5 eV": 7.3}, "plasmonic_quality_−ε1/ε2_at_633_nm": 0.97, "colour_CIELAB": {"L*": 75, "a*": 7, "b*": 21, "C*": 22}, "sunlight_absorbed_by_an_opaque_piece_percent": 37, "daylight_through_a_10_nm_film_percent": 51, "width_of_hyperbolic_range_eV": 0.0, "absorption_of_a_small_sphere_in_water_um2_per_um3": {"400 to 700 nm": 26, "700 to 1350 nm": 5.8}, "mean_interband_ε2_from_800_to_2500_nm": 24}, "ground_state": {"method": "r²SCAN", "program": "dft", "energy_above_hull_meV_per_atom": 46, "magnetic_order": "none"}, "notes_on_the_results": {"notes": ["The free electrons' plasma energy is 5.45 eV (5.8 across c and 4.6 along c). The plasmon is given for light polarised across c, where the crystal conducts best. That polarisation's ε₁ first rises through zero at 2.61 eV, but with an ε₂ of 5.5 that is too damped to count as a plasmon. The lowest zero that is sharp, or has little loss, is the plasmon at 13.34 eV.", "Up to 8 eV, the mean ε₂ of the transitions between bands has a local peak of 12 at 3.5 eV. For light polarised across c, the ε₂ of the transitions between bands is already over 1 at 0.3 eV, the lowest energy that is looked at, so no onset is given. A clear window, in which it stays under 1 just above the plasmon, is looked for only where the plasmon lies under 5 eV.", "At 633 nm, by axis, ε is −10 + 8.9i across c and −3.6 + 6.5i along c. Depending on the polarisation, it reflects 69% across c and 51% along c, a contrast of 19 points by the unrounded values.", "Between 0.5 and 5 eV, a small sphere of it in water absorbs with its most prominent peak at 2.44 eV, where its cross-section for each volume is 36 μm² per μm³ and ε is −2.7 + 6.0i for the polarisation that absorbs most. By 5 eV that cross-section has risen further, to 75. The sphere's plasmon needs ε₁ near −3.5 and a small ε₂.", "From 3.50 eV to 4.34 eV, ε₁ is negative for one polarisation and positive for another, and that is the widest of several such stretches. But to count as hyperbolic it has to be larger in size than ε₂ in both, and no such range is 0.05 eV wide. Within that stretch it comes nearest at 3.68 eV, where ε is −1.4 + 12i across c and 1.3 + 12i along c."]}, "run_times": {"this_property": ["r²SCAN single point with independent-particle optics (10 atoms, 294 k-points, 147-point k-mesh for the optics, 144 bands, k·p interpolation between the k-points): 75 s on 4 vCPUs (AMD EPYC)."]}}